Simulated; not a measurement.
{"material": "amorphous SiO₂/largely crystalline HfO₂ with an oxide layer of 75% Po and 25% Dy", "family": "dipole layers between amorphous silica and largely crystalline hafnia", "design": {"dopant": "Dy", "codopant": "Po", "share": 75}, "added_cations_1e14_per_cm2": {"Dy": 1.81, "Po": 5.44}, "method": "Learned potentials made this structure. NEP89 quenched the two films, and PET-MAD relaxed them, and then, with every mass set to 25 u, melted the middle of the stack at 5000 K, held it at 3200 K for 4.5 ps, cooled it to 1400 K in 9 ps and then to 100 K, and relaxed it. r²SCAN in our DFT code at 500 eV (PAW, Γ point, dipole correction) then relaxed it for up to 12 steps, towards 0.12 eV/Å. Atoms tagged 0 stayed where the potentials put them, and those tagged 2 moved as one body. The undoped stacks' and crystalline oxides' values were calculated beforehand in our DFT code, with the same PAW files. A threshold shift is the vacuum step of a blank, which is the same stack with a layer of HfO₂, less this stack's. The learned potential is poor for open 4f shells, so it melted Y in place of Dy, and only the DFT relaxation tells the two apart. There Dy is trivalent, with its 4f electrons held in the core, so their levels are left out of the gap.", "check_against_measurements": "This method missed its check: for six elements, differences between mean shifts were 0.32 V off, where 0.25 was allowed and predicting no change gives 0.44. That supports a large change's direction, and not its size. The other quantities are unchecked. Measured with Dy alone, in other stacks: about −0.25 V from a 1 nm cap, of which an unknown share reached the interface (Van Elshocht et al., Journal of Vacuum Science and Technology B 27, 209, 2009). No measured shift was compared for Po.", "limits": "There is no silicon channel, gate metal or fixed charge, and the layer was put at the interface by hand. The potentials have no explicit long-range electrostatics. PET-MAD's energies favour large dipoles more than r²SCAN's do, so it probably exaggerates differences between layers. The slab's free faces can set its gap. The melt's height is fixed by an assumed volume for each oxide, which the added thickness mostly repeats.", "note": "This is one small glass. Its step scatters from glass to glass by 0.6 to 1.2 V, depending on the layer, so only the mean of many is a prediction. A state's shares are as our DFT code divides it among the atoms, and another division would give other shares.", "caution": "Some of these results are doubtful; see the notes after them.", "zero_of_the_shifts": "The blank only adds HfO₂ to HfO₂, which should shift nothing, yet its vacuum step lies 0.26 ± 0.05 V from that of the stack with no layer, for an unknown cause. So the zero of these shifts is unsure by about that much, and those from the blank were mostly more negative than the measured ones.", "threshold_shift_of_all_cells_V": {"mean": -0.756, "standard_error": 0.068, "cells": 127, "mean_from_the_stack_with_no_layer": -0.495}, "r2SCAN": {"vacuum_step_hafnia_less_silica_eV": -0.953, "slab_gap_eV": 2.899, "highest_filled_state_shares": {"Si": 0.0, "O": 0.95, "Hf": 0.05, "Dy": 0.0, "Po": 0.0}, "lowest_empty_state_shares": {"Si": 0.01, "O": 0.45, "Hf": 0.01, "Dy": 0.01, "Po": 0.52}, "threshold_shift_V": -0.913, "largest_force_left_eV_per_angstrom": 0.076, "dopants": {"Dy": {"effective_coordination_number": 4.71, "oxygen_bond_angstrom": 2.261, "share_of_its_oxygens_on_Si": 0.27, "share_of_its_oxygens_on_Hf": 0.55}, "Po": {"effective_coordination_number": 3.72, "oxygen_bond_angstrom": 2.081, "share_of_its_oxygens_on_Si": 0.39, "share_of_its_oxygens_on_Hf": 0.48}}, "Si_O_Si_bridges": 41, "oxygens_on_one_Si": 14, "O_O_bonds": 0}, "structure_from_the_learned_potentials": {"cell_angstrom": [10.5, 10.5, 30.0], "elements": "Si O O O O Si O Si O O O O O O O O Si O O O O Si Si O Si Si Si Si O O O O O O O O O Si O O O Si Si O O O Si O Si Si Si Si O O Si O O O O O O O Si Si O O Si Si O Si O O O O O O O Hf O O O O O O Hf Hf Hf Hf Hf Hf Hf O O Hf Hf Hf Hf Hf Hf Hf Hf Hf Hf O O O O O Hf O O O Hf O O Hf O O O O O O O O O O O O O Hf O O Hf O O O O O Hf O O O O O Dy O O O O O Po O O Po O Po Po O O Dy O O O Po Po O O", "tags": "00000110011001011111111110001000100000011011111001110100100101001111111022111212111212111222212111111221221221112122111222122212221122221112211211111111111111111111111", "positions_angstrom": [[9.438, 1.567, 7.534], [3.667, 6.087, 7.693], [10.252, 8.343, 5.914], [7.912, 2.169, 7.687], [0.241, 3.894, 8.815], [9.801, 10.469, 14.42], [6.439, 1.318, 14.007], [0.986, 3.529, 7.442], [6.335, 0.138, 7.448], [1.307, 7.021, 13.037], [4.489, 1.266, 11.745], [3.45, 8.221, 9.217], [4.907, 9.695, 5.557], [1.126, 2.425, 11.05], [9.073, 8.654, 8.413], [0.095, 4.885, 11.144], [6.336, 6.886, 10.809], [7.071, 1.098, 11.476], [6.985, 5.654, 11.657], [0.178, 9.298, 13.666], [9.472, 1.855, 17.219], [2.424, 5.867, 13.331], [7.63, 1.641, 12.911], [8.842, 9.596, 15.402], [9.776, 4.776, 9.762], [6.342, 1.71, 7.804], [2.511, 9.424, 8.627], [1.383, 8.343, 6.117], [10.44, 3.496, 13.325], [2.467, 2.821, 7.564], [5.47, 8.047, 7.497], [5.261, 2.635, 6.988], [7.822, 3.26, 12.609], [9.355, 0.16, 6.753], [1.267, 4.969, 6.768], [10.402, 2.577, 6.678], [9.43, 6.233, 9.154], [3.481, 10.419, 5.968], [10.253, 1.352, 8.928], [1.875, 10.473, 9.704], [5.35, 6.397, 9.617], [2.72, 5.62, 6.447], [4.498, 8.041, 12.982], [8.362, 4.021, 10.094], [5.705, 1.606, 9.28], [0.361, 3.637, 15.84], [0.86, 3.745, 12.009], [7.583, 8.795, 6.168], [6.082, 9.27, 6.633], [5.701, 1.808, 10.859], [0.358, 2.065, 16.408], [9.023, 7.695, 9.693], [2.229, 6.995, 5.683], [10.469, 0.134, 11.347], [9.071, 9.065, 6.824], [2.196, 9.582, 5.398], [3.903, 6.531, 13.194], [1.453, 8.596, 7.723], [3.56, 4.339, 5.78], [7.487, 7.757, 10.136], [3.37, 10.364, 7.609], [9.927, 7.975, 10.986], [4.518, 7.212, 8.506], [3.714, 2.834, 6.467], [8.345, 3.292, 15.157], [0.334, 0.956, 15.21], [9.696, 4.016, 14.695], [7.284, 4.095, 11.315], [2.248, 4.482, 12.503], [0.671, 1.051, 10.24], [5.858, 3.436, 10.977], [3.457, 1.497, 5.537], [0.319, 9.699, 22.575], [3.823, 1.925, 22.784], [7.435, 8.602, 18.924], [2.151, 0.571, 20.765], [5.522, 8.545, 20.776], [7.322, 0.452, 24.164], [5.497, 3.321, 20.876], [7.318, 9.698, 22.577], [3.471, 8.784, 18.751], [7.383, 6.051, 18.88], [2.107, 3.31, 20.952], [5.57, 6.859, 24.595], [7.365, 4.691, 20.481], [3.821, 0.451, 24.163], [9.169, 2.078, 19.233], [7.346, 9.949, 20.41], [1.999, 7.277, 19.217], [2.07, 8.29, 23.06], [9.071, 3.043, 23.08], [9.069, 4.417, 24.549], [2.072, 1.602, 24.599], [9.135, 7.277, 19.188], [5.571, 8.289, 23.06], [0.332, 9.908, 20.473], [2.038, 2.021, 19.318], [5.56, 2.167, 19.161], [4.658, 0.245, 13.49], [3.753, 4.713, 20.46], [3.795, 9.948, 20.382], [7.32, 5.709, 24.174], [3.82, 5.71, 24.174], [6.729, 5.645, 16.004], [9.07, 6.858, 24.595], [5.569, 9.664, 24.527], [2.074, 8.557, 20.927], [2.068, 4.417, 24.548], [5.571, 3.041, 23.08], [9.472, 5.65, 14.606], [3.804, 0.902, 18.79], [5.546, 5.846, 20.579], [0.32, 5.708, 24.173], [2.417, 8.886, 15.634], [3.818, 4.449, 22.594], [0.321, 0.452, 24.163], [0.385, 0.849, 19.085], [5.622, 0.608, 20.51], [0.282, 6.079, 19.017], [0.319, 4.45, 22.593], [5.57, 4.417, 24.548], [7.321, 4.451, 22.594], [9.079, 8.556, 20.907], [0.321, 1.927, 22.784], [9.073, 9.662, 24.528], [2.069, 6.858, 24.593], [5.68, 9.965, 16.799], [3.82, 7.173, 22.778], [0.319, 7.172, 22.776], [9.071, 8.288, 23.06], [9.114, 3.328, 20.949], [0.395, 3.385, 19.021], [2.072, 3.041, 23.08], [9.071, 1.601, 24.602], [7.32, 7.172, 22.777], [7.322, 1.927, 22.785], [1.833, 2.044, 17.143], [3.636, 5.974, 18.806], [0.302, 4.736, 20.518], [5.573, 1.602, 24.602], [2.071, 9.664, 24.528], [1.873, 6.688, 17.2], [9.031, 5.852, 20.733], [3.816, 9.698, 22.575], [3.512, 10.378, 16.753], [5.546, 7.872, 11.768], [8.995, 0.589, 20.648], [4.325, 4.386, 16.014], [8.953, 0.902, 13.408], [5.992, 2.382, 16.885], [7.265, 0.619, 16.512], [3.714, 0.971, 14.923], [9.143, 7.177, 17.009], [5.656, 7.253, 19.011], [5.325, 8.858, 14.112], [1.059, 7.484, 15.531], [1.049, 8.88, 11.861], [2.103, 5.665, 14.925], [7.37, 0.808, 18.64], [2.539, 4.546, 16.977], [3.733, 3.39, 18.875], [0.312, 8.59, 18.949], [3.41, 9.205, 12.609], [8.081, 7.031, 15.361], [6.08, 3.776, 15.308], [7.363, 3.264, 19.083], [2.067, 5.856, 20.765]]}, "structure_after_r2SCAN": {"cell_angstrom": [10.5, 10.5, 30.0], "elements": "Si O O O O Si O Si O O O O O O O O Si O O O O Si Si O Si Si Si Si O O O O O O O O O Si O O O Si Si O O O Si O Si Si Si Si O O Si O O O O O O O Si Si O O Si Si O Si O O O O O O O Hf O O O O O O Hf Hf Hf Hf Hf Hf Hf O O Hf Hf Hf Hf Hf Hf Hf Hf Hf Hf O O O O O Hf O O O Hf O O Hf O O O O O O O O O O O O O Hf O O Hf O O O O O Hf O O O O O Dy O O O O O Po O O Po O Po Po O O Dy O O O Po Po O O", "tags": "00000110011001011111111110001000100000011011111001110100100101001111111022111212111212111222212111111221221221112122111222122212221122221112211211111111111111111111111", "positions_angstrom": [[9.438, 1.567, 7.534], [3.667, 6.087, 7.693], [10.252, 8.343, 5.914], [7.912, 2.169, 7.687], [0.241, 3.894, 8.815], [9.698, 10.377, 14.471], [6.395, 1.375, 14.025], [0.986, 3.529, 7.442], [6.335, 0.138, 7.448], [1.342, 7.016, 13.044], [4.476, 1.244, 11.726], [3.45, 8.221, 9.217], [4.907, 9.695, 5.557], [1.17, 2.429, 11.028], [9.073, 8.654, 8.413], [0.077, 4.853, 11.169], [6.361, 6.903, 10.812], [7.064, 1.115, 11.516], [6.975, 5.659, 11.675], [-0.011, 9.173, 13.697], [9.479, 1.672, 17.282], [2.439, 5.861, 13.356], [7.615, 1.665, 12.954], [8.706, 9.573, 15.481], [9.775, 4.772, 9.769], [6.342, 1.71, 7.804], [2.511, 9.424, 8.627], [1.383, 8.343, 6.117], [10.53, 3.419, 13.353], [2.467, 2.821, 7.564], [5.47, 8.047, 7.497], [5.261, 2.635, 6.988], [7.838, 3.276, 12.63], [9.355, 0.16, 6.753], [1.267, 4.969, 6.768], [10.402, 2.577, 6.678], [9.43, 6.233, 9.154], [3.481, 10.419, 5.968], [10.253, 1.352, 8.928], [1.857, 10.441, 9.725], [5.426, 6.415, 9.575], [2.72, 5.62, 6.447], [4.503, 8.043, 12.986], [8.355, 4.025, 10.104], [5.73, 1.617, 9.29], [0.418, 3.442, 15.903], [0.897, 3.73, 12.011], [7.583, 8.795, 6.168], [6.082, 9.27, 6.633], [5.701, 1.807, 10.871], [0.366, 1.869, 16.472], [9.072, 7.704, 9.696], [2.229, 6.995, 5.683], [10.479, 0.183, 11.393], [9.071, 9.065, 6.824], [2.196, 9.582, 5.398], [3.922, 6.54, 13.274], [1.453, 8.596, 7.723], [3.56, 4.339, 5.78], [7.576, 7.788, 10.271], [3.37, 10.364, 7.609], [10.113, 7.986, 10.875], [4.518, 7.212, 8.506], [3.714, 2.834, 6.467], [8.402, 3.146, 15.155], [0.304, 0.793, 15.243], [9.772, 3.857, 14.746], [7.285, 4.102, 11.331], [2.279, 4.493, 12.483], [0.672, 1.05, 10.245], [5.857, 3.431, 11.018], [3.457, 1.497, 5.537], [0.314, 9.477, 22.656], [3.819, 1.703, 22.864], [7.416, 8.39, 18.995], [2.151, 0.355, 20.834], [5.52, 8.324, 20.866], [7.317, 0.231, 24.245], [5.469, 3.101, 20.943], [7.313, 9.476, 22.658], [3.516, 8.545, 18.851], [7.378, 5.842, 18.978], [2.11, 3.09, 21.02], [5.565, 6.638, 24.676], [7.365, 4.488, 20.566], [3.817, 0.229, 24.244], [9.17, 1.863, 19.32], [7.349, 9.723, 20.496], [1.995, 7.072, 19.313], [2.065, 8.068, 23.141], [9.066, 2.821, 23.16], [9.064, 4.195, 24.63], [2.067, 1.381, 24.68], [9.126, 7.054, 19.277], [5.566, 8.068, 23.14], [0.326, 9.691, 20.56], [2.033, 1.799, 19.395], [5.548, 1.961, 19.247], [4.663, 0.242, 13.493], [3.747, 4.493, 20.542], [3.8, 9.733, 20.47], [7.315, 5.487, 24.255], [3.815, 5.488, 24.254], [6.766, 5.485, 16.126], [9.065, 6.636, 24.676], [5.564, 9.442, 24.607], [2.069, 8.343, 21.001], [2.063, 4.195, 24.629], [5.567, 2.819, 23.161], [9.567, 5.508, 14.728], [3.806, 0.688, 18.868], [5.531, 5.634, 20.672], [0.315, 5.487, 24.254], [2.494, 8.734, 15.672], [3.814, 4.227, 22.675], [0.316, 0.231, 24.244], [0.37, 0.633, 19.172], [5.629, 0.388, 20.571], [0.287, 5.856, 19.084], [0.314, 4.229, 22.674], [5.565, 4.196, 24.629], [7.316, 4.229, 22.674], [9.076, 8.338, 20.978], [0.316, 1.706, 22.865], [9.068, 9.44, 24.608], [2.064, 6.637, 24.674], [5.674, 9.84, 16.821], [3.816, 6.951, 22.859], [0.315, 6.95, 22.857], [9.066, 8.066, 23.141], [9.124, 3.116, 21.014], [0.408, 3.171, 19.083], [2.068, 2.82, 23.16], [9.067, 1.38, 24.682], [7.315, 6.95, 22.858], [7.318, 1.705, 22.866], [1.832, 1.759, 17.204], [3.628, 5.755, 18.869], [0.307, 4.517, 20.597], [5.568, 1.38, 24.683], [2.067, 9.442, 24.609], [1.885, 6.542, 17.256], [9.041, 5.639, 20.825], [3.811, 9.476, 22.656], [3.522, 10.272, 16.791], [5.47, 7.857, 11.708], [8.982, 0.377, 20.729], [4.3, 4.274, 16.01], [8.889, 0.846, 13.459], [5.964, 2.266, 16.995], [7.267, 0.48, 16.593], [3.733, 0.902, 14.969], [9.163, 7.029, 17.081], [5.637, 7.044, 19.114], [5.391, 8.875, 14.057], [1.125, 7.355, 15.611], [1.031, 8.927, 11.96], [2.105, 5.583, 14.941], [7.392, 0.598, 18.695], [2.556, 4.405, 17.079], [3.716, 3.19, 18.92], [0.315, 8.379, 19.029], [3.392, 9.196, 12.646], [8.128, 6.794, 15.457], [6.067, 3.622, 15.433], [7.354, 3.05, 19.178], [2.069, 5.647, 20.85]]}, "notes_on_the_results": {"known_limit": "Where our DFT code holds a lanthanide's 4f shell in the core, it uses pslibrary's PAW files with an added f projector. That projector was set by agreement with VASP, so a repeat in VASP isn't wholly independent. "}, "run_times": ["melt and quench of 2 cells with the learned potential PET-MAD, 64 runs (167 atoms): 2,096 to 4,806 s each on 4 vCPUs (AMD EPYC, Intel Xeon).", "r²SCAN relaxation in our DFT code, 128 runs (167 atoms): 538 to 2,374 s each on 16 vCPUs (AMD EPYC, Intel Xeon).", "HSE06 single point in our DFT code, 4 runs (167 atoms): 766 to 1,958 s each on 16 vCPUs (AMD EPYC, Intel Xeon)."]}